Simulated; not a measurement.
{"formula": "CaZn3O4", "space_group": "Cm", "property": "point defect", "of": {"defect": "Ni on Zn's site", "site": ["Zn", "2a", 0.2402, 0, 0.8913]}, "method": {"name": "HSE06 supercell at one k-point, with the atoms held where r²SCAN left them after a search in PBEsol, and corrected for its size", "program": "VASP 6.6.1, with our DFT code for the band gap and the permittivities, and pydefect 0.10.1 for the correction", "known_error": "Twelve levels of V to Ni in five semiconductors, none an oxide or halide, lay 0.2 eV too near the valence band on average and up to 0.75."}, "notes": ["Where Ni has a partly filled d or f shell, its levels are less sure, since its structures and spins come from semilocal functionals, and a hybrid too can misplace such a shell.", "An electron that might trap itself beside it wasn't sought. Only the nearest neighbours are listed, so longer bonds may be left out.", "The remaining notes are on the crystal's structure and ground state.", "The gap of an oxide of Zn, Cd, In or tetravalent Sn in r²SCAN is often half the real one."], "caution": "Some of these results are doubtful; see the notes after them.", "values": {"host_band_gap_eV": 3.02, "stable_charges": [1, 0], "transition_levels": [{"charges": "+1/0", "above_valence_band_eV": 1.13, "below_conduction_band_eV": 1.89}]}, "structure": {"cell": {"a": 12.103, "b": 3.374, "c": 5.784, "beta": 117.89}, "sites": [["Ca", "2a", 0, 0, 0], ["Zn", "2a", 0.2402, 0, 0.8913], ["Zn", "2a", 0.5006, 0, 0.4877], ["Zn", "2a", 0.7557, 0, 0.4133], ["O", "2a", 0.0552, 0, 0.6887], ["O", "2a", 0.3087, 0, 0.2922], ["O", "2a", 0.5742, 0, 0.2545], ["O", "2a", 0.7935, 0, 0.7895]], "relaxed_in": "r²SCAN", "starting_structure": "a calculated one from the Alexandria database"}, "ground_state": {"method": "r²SCAN", "program": "our DFT code", "energy_above_hull_meV_per_atom": 100, "magnetic_order": "none"}, "notes_on_the_results": {"notes": ["Charges from +4 to −2 were calculated, in a supercell of 72 atoms whose images lie 10.1 Å apart. There, at one mean-value k-point, away from Γ, VASP relaxed 40 defect structures with PBEsol, and then, with r²SCAN, the best at each charge that the defect held. A relaxation stops, often at its first step in the second functional, once it is predicted to gain under 4 meV more in the first or 8 meV in the second, and that gain is counted. One that runs out of steps may have up to 50 meV left. The size correction (after Kumagai and Oba) uses a static permittivity of 8.8 to 9.5 by axis. Of three sites it is on the one that is lowest at a charge of 0, by 0.03 and 0.09 eV in PBEsol. Its other charges were started only there, and on another site its levels may differ.", "VASP then ran HSE06 on six of the defect's structures and on the perfect cell, with the atoms held. Those are the states that were stable in r²SCAN or might become so, with any other spin that lay lowest in PBEsol but that neither of the two could hold, and the hybrid hasn't tested any other charge. The valence-band top is the perfect cell's highest level, moved by r²SCAN's step from its k-point to the true top, and the gap of 3.0 eV is HSE06's by our DFT code.", "As the Fermi level rises through the gap, the defect's charge goes from +1 to 0. (+1/0) lies 1.13 eV above the valence-band top and 1.89 eV below the conduction-band bottom. No negative state was found to be stable in the gap.", "Counting from the valence-band top, the study from r²SCAN's energies, in the same gap, has (+1/0) at 1.60 eV.", "At a charge of 0, with two unpaired electrons and 90% of the atoms' spin on one Ni, it has 4 O at 1.97 to 2.06 Å, where Zn had 4 O at 1.98 to 2.07 Å. At a charge of +1, with three unpaired electrons and 71% of the atoms' spin on one Ni, it has 4 O at 1.87 to 1.93 Å, where Zn had 4 O at 1.98 to 2.07 Å.", "In HSE06 some of the charge is in a band at a charge of +4, +3, +2 and −2, so those are left out.", "HSE06 often makes so wide a gap too narrow, by a few tenths of an eV or, in the widest, by over 2 eV, so levels may lie further from one edge or both than is given, and one just inside the true gap may be missed.", "The remaining notes are on the crystal's structure and ground state.", "Learned potentials relaxed some other structures of this formula and put them higher, and DFT didn't calculate them, so one may still be lower."]}, "run_times": {"this_property": ["Our DFT code, r²SCAN single point (8 atoms, 96 k-points): 8 s on 4 vCPUs (AMD EPYC).", "Our DFT code, HSE06 single point with band energies (8 atoms, 108 k-points, bands at 1 k-point): 39 s on 16 vCPUs (AMD EPYC).", "Our DFT code, r²SCAN single point with band energies (8 atoms, 225 k-points, bands at 4 k-points): 11 s on 4 vCPUs (AMD EPYC).", "Our DFT code, r²SCAN DFPT Γ-point phonons, permittivity and Born charges with their ground state (8 atoms, 135 k-points, further k-points of its own for the field's response): 37 s on 16 vCPUs (AMD EPYC).", "pydefect, finite-size charge corrections, 48 runs: 2 to 3 s each on 4 vCPUs, summing to 97 s.", "Its runs, timed or not, include those on the perfect crystal, and the semilocal search for the defect's structures."]}}